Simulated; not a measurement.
{"formula": "ZrCoIn5", "space_group": "P4/mmm", "property": "orbital make-up of the electronic states", "method": {"name": "r²SCAN, with Löwdin's projections of the states", "program": "our DFT code", "known_error": "In our tests on 61 crystals, our DFT code and VASP agreed within 0.05 eV on a centre and 1 point on a share nine times in ten, but another choice of orbitals often changes a share by 10 to 60% of itself, and typically moves a centre by 0.1 eV, or by 0.3 for an early metal's d and 0.7 for a metal's p."}, "notes": ["Our DFT code projects the states on free atoms' orbitals, made orthogonal by Löwdin's method, and our own script averages over energy, so counts and shares are approximate.", "A shell's centre is the mean energy of the middle 80% of its filled states, over all its element's atoms, and its marks are the means around their 10% and 90% points. Its count includes its share of the bonds, so a formally empty shell has one too.", "Energies are from the Fermi level, and states are counted down to −12 eV, or −17 for Zr 4d, In 5s and In 5p. A shell may have gaps between its marks, so its centre is a mean and needn't be a level. Weight in a distant band can pull a mark far out, and the centre too.", "Densities of states are of both spins, and are converged to about 5%, except beside narrow peaks and in dips. Those at the Fermi level are averaged over about 0.1 eV, so beside a steep edge they take in its tail.", "The rest of the states lies in shells that aren't named, such as most elements' outer s, or in no orbital, as between the atoms. Most metals' empty p shells aren't projected on, so their neighbours' counts and shares take in part of that weight.", "These states are calculated without spin–orbit coupling, which would split In 5p.", "The remaining notes are on the crystal's structure and ground state.", "r²SCAN puts the magnetic metals Cr, Fe and Co too low in energy beside many of their compounds, so one that has been made can seem unstable, most of all where that element is among its competing phases."], "values": {"filled_shells": {"Zr 4d": {"electrons_per_atom": 3.3, "centre_eV": -2.36, "lower_mark_eV": -5.8, "upper_mark_eV": -0.5}, "Co 3d": {"electrons_per_atom": 8.1, "centre_eV": -1.52, "lower_mark_eV": -2.8, "upper_mark_eV": -0.7}, "In 5s": {"electrons_per_atom": 1.0, "centre_eV": -6.29, "lower_mark_eV": -9.5, "upper_mark_eV": -2.8}, "In 5p": {"electrons_per_atom": 2.1, "centre_eV": -3.87, "lower_mark_eV": -8.2, "upper_mark_eV": -1.1}}, "states_at_the_fermi_level_per_eV_per_atom": 0.4, "mean_states_per_eV_per_atom_in_ranges_from_the_fermi_level": {"−1.5 to 0 eV": 0.71, "−0.3 to 0 eV": 0.36, "0 to 0.3 eV": 0.49, "0 to 1.5 eV": 0.62}, "shares_at_the_fermi_level_percent": {"In 5p": 32, "Co 3d": 28, "Zr 4d": 27, "In 5s": 8, "the rest": 4}, "states_at_the_fermi_level_per_eV_per_atom_of_its_element": {"Zr 4d": 0.76, "Co 3d": 0.77, "In 5s": 0.046, "In 5p": 0.18}}, "structure": {"cell": {"a": 4.463, "c": 7.311}, "sites": [["Zr", "1a", 0, 0, 0], ["Co", "1b", 0, 0, 0.5], ["In", "1c", 0.5, 0.5, 0], ["In", "4i", 0, 0.5, 0.3024]], "relaxed_in": "r²SCAN", "starting_structure": "a calculated one from the Open Quantum Materials Database"}, "ground_state": {"method": "r²SCAN", "program": "our DFT code", "energy_above_hull_meV_per_atom": 42, "magnetic_order": "none"}, "notes_on_the_results": {"notes": ["Within 1.5 eV of the Fermi level the density of states, per eV and atom and averaged over about 0.1 eV, is highest (1.63) at −1.25 eV. It stays above half of that from −1.53 to −1.07 eV, which reaches beyond those 1.5 eV. Within 1.5 eV of the Fermi level it is lowest (0.34) at −0.30 eV."]}, "run_times": {"this_property": ["Our DFT code, r²SCAN single point with density of states (7 atoms, 320 k-points, 2,025-point k-mesh for the density of states): 41 s on 4 vCPUs (AMD EPYC)."]}}